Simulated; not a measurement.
{"formula": "InVO4", "space_group": "C2/m", "property": "electric field gradients and quadrupole couplings", "method": {"name": "r²SCAN", "program": "dft", "known_error": "In our tests on 74 crystals, 83 quadrupole couplings of various elements lay typically 10% from the measured ones, and within 25% four times in five, though small ones can be far off."}, "notes": ["The gradients are for atoms at rest. Vzz is the tensor's principal value of largest size. A coupling is the size of eQVzz/h, for the isotope's tabulated quadrupole moment Q (Stone, IAEA, INDC(NDS)-0833, 2021). A site's number counts its element's sites in the structure's order.", "Spin–orbit coupling is left out, which can move the gradients at and beside In. In our tests it moved some heavy elements' by next to nothing, and Bi's in Bi₂Se₃ by over half.", "The remaining notes are on the crystal's structure and ground state.", "A crystal with this formula and space group has been made, but this one began from another, predicted structure, and needn't have the same arrangement of atoms.", "In our tests on thirteen oxides of pentavalent V, the gap in r²SCAN was from 13% narrower than the measured one to 30% wider, and more often wider."], "values": {"sites": {"In": {"Vzz_1e21_V_per_m2": -12.5, "asymmetry": 0.35, "Vzz_axis": "along b", "isotope": "115In", "quadrupole_coupling_size_MHz": 233, "highest_NQR_line_MHz": 38.4}, "V": {"Vzz_1e21_V_per_m2": 3.41, "asymmetry": 0.66, "isotope": "51V", "quadrupole_coupling_size_MHz": 4.29, "highest_NQR_line_MHz": 0.875}, "O1": {"Vzz_1e21_V_per_m2": 4.39, "asymmetry": 0.55, "isotope": "17O", "quadrupole_coupling_size_MHz": 2.72, "highest_NQR_line_MHz": 0.775}, "O2": {"Vzz_1e21_V_per_m2": 4.35, "asymmetry": 0.04, "isotope": "17O", "quadrupole_coupling_size_MHz": 2.69, "highest_NQR_line_MHz": 0.807}, "O3": {"Vzz_1e21_V_per_m2": -3.08, "asymmetry": 0.05, "isotope": "17O", "quadrupole_coupling_size_MHz": 1.91, "highest_NQR_line_MHz": 0.572}, "O4": {"Vzz_1e21_V_per_m2": 6.89, "asymmetry": 0.36, "isotope": "17O", "quadrupole_coupling_size_MHz": 4.27, "highest_NQR_line_MHz": 1.25}}}, "structure": {"cell": {"a": 12.863, "b": 3.71, "c": 6.873, "beta": 106.64}, "sites": [["In", "4i", 0.1948, 0, 0.2923], ["V", "4i", 0.0944, 0, 0.7224], ["O", "4i", 0.0439, 0, 0.3523], ["O", "4i", 0.1299, 0, -0.0266], ["O", "4i", 0.2397, 0, 0.6473], ["O", "4i", 0.3824, 0, 0.3101]], "relaxed_in": "r²SCAN", "starting_structure": "a guess, made by putting other elements into a known structure and scaling its cell"}, "ground_state": {"method": "r²SCAN", "program": "dft", "energy_above_hull_meV_per_atom": 112, "magnetic_order": "none"}, "notes_on_the_results": {"notes": ["By Löwdin's projections, In's p orbital along the axis of Vzz holds 0.38 electrons, and the two across it 0.37 each on average. These counts move charge from anions to cations, so they compare only between sites with like neighbours, and to about 0.03 electron. In our tests an imbalance of under 0.2 electron followed the gradient poorly.", "The remaining notes are on the crystal's structure and ground state.", "The crystal lies 112 meV per atom above another structure of this formula, a measured one (COD 2106117) in space group Cmcm."]}, "run_times": {"this_property": ["r²SCAN single point with electric field gradients (12 atoms, 240 k-points): 20 s on 4 vCPUs (AMD EPYC).", "r²SCAN single point (12 atoms, 240 k-points): 23 s on 4 vCPUs (AMD EPYC).", "Together these used 2.9 vCPU-minutes."]}}